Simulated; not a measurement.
{"formula": "Hf6CoGa2", "space_group": "P-62m", "property": "phonon-limited electrical resistivity", "method": {"name": "An attempt at harmonic phonons and their coupling to the electrons by linear response in r²SCAN, without spin–orbit coupling, and then at the Boltzmann equation, whose result our own script scales to the converged plasma energy", "program": "dft", "known_error": "In our tests it gave 0.35 to 1.6 times the measured resistivities of 37 compounds, and typically 0.85 times."}, "notes": ["The DFT code relaxed the crystal again in r²SCAN, where its volume is the same. Linear response gave its harmonic phonons and their coupling to the electrons, on a mesh that stands for a supercell 13 Å wide. The electrons' smearing of 0.4 eV, with which the phonons were calculated, can hide a weak charge-density wave. For the sums over the Fermi surface, the phonons and their coupling were interpolated onto a much denser mesh.", "Spin fluctuations are left out, and if they are strong here they would add to the resistivity.", "The remaining notes are on the crystal's structure and ground state.", "r²SCAN puts the magnetic metals Cr, Fe and Co too low in energy beside many of their compounds, so one that has been made can seem unstable, most of all where that element is among its competing phases."], "caution": "Some of these results are doubtful; see the notes after them.", "values": {"resistivity_300K_microohm_cm": null}, "structure": {"cell": {"a": 7.724, "c": 3.323}, "sites": [["Hf", "3f", 0.4011, 0, 0], ["Hf", "3g", 0.7514, 0, 0.5], ["Co", "1a", 0, 0, 0], ["Ga", "2d", "1/3", "2/3", 0.5]], "relaxed_in": "r²SCAN", "starting_structure": "a calculated one from the Materials Project"}, "ground_state": {"method": "r²SCAN", "program": "dft", "energy_above_hull_meV_per_atom": 11, "magnetic_order": "ferromagnetic", "kind_of_order_is_decided_in_this_method": false}, "notes_on_the_results": {"notes": ["No value is given. The ground state has moments, which a run in PBEsol didn't keep, and this calculation is of the crystal without them.", "The run's numbers follow all the same. They may be far off.", "By the Boltzmann equation, phonons give a perfect crystal 94.9 μΩ cm at 300 K, as the inverse of its mean conductivity. It is 192 in the plane of a and b, and 47.1 along c.", "Carriers, in r²SCAN: a plasma energy of 3.72 eV, 1.11 states per eV per atom at the Fermi level, and a root mean square speed of 0.30 × 10⁶ m/s. The plasma energy is a root mean square over directions. It is 2.17 in the plane of a and b, and 5.66 along c.", "Scattering: λ = 0.92, and λ_tr = 1.28 with each collision counted by how much it turns the current. Half of λ_tr comes from phonons under 10.0 meV. The lifetime, by Drude's formula, is 3.74 fs.", "In μΩ cm, the resistivity is 1207 λ_tr over the square of the plasma energy in eV, times 0.98 for how fully 300 K excites the phonons, and times 0.86 for the rest: the current favours the states that scatter least, and the bands change within kT of the Fermi level. With only the temperature and the phonons' excitation changed, as in Ziman's formula, it rises by 0.346% per K at 300 K, and falls to 19.3 μΩ cm at 77 K, where that formula errs high. Half of the resistivity at 77 K comes from phonons under 9.0 meV.", "The mean free path, weighted by the current, is 1.42 nm. That is so short that a real crystal's resistivity would begin to saturate, below this value. A square wire 8 nm wide along c, the best of three directions at right angles, would have 50.0 μΩ cm, if its walls scatter every electron diffusely. Wires in other directions may differ: in our two tests on cubic metals, they gave up to 7% more in NiAl, and about twice as much in ReO₃.", "By Drude's formula, the resistivity is scaled from the plasma energy on the Fermi surface's mesh to the converged one. The mean free path isn't scaled, and its change with the mesh isn't given. With an eighth of the points on the mesh for the Fermi surface, the resistivity comes out within 1%, and the wire's differs by under 1%. The density of states on the mesh for the Fermi surface is 4% above the converged one, so λ is probably about as much too high. The figure that is given for the states at the Fermi level is the converged one, and not the mesh's. The phonons' own mesh wasn't refined.", "The remaining notes are on the crystal's structure and ground state.", "The magnetic order is undecided, since the lowest states are too close to rank with confidence. DFT often gives a metal weak moments that the real one lacks, so this one's may not be real.", "The moments vanish in a run with spin–orbit coupling, so the magnetic order that is given may exist only without it."]}, "run_times": {"this_property": ["r²SCAN single point, 2 runs (9 atoms): 11 s (63 k-points) and 37 s (735 k-points) on 4 vCPUs (AMD EPYC).", "r²SCAN relaxation (9 atoms, 275 k-points, 4 steps): 28 s on 4 vCPUs (AMD EPYC).", "r²SCAN relaxation (9 atoms, 735 k-points, 4 steps): 28 s on 16 vCPUs (Intel Xeon).", "r²SCAN DFPT electron–phonon coupling with its ground state, Boltzmann resistivity and Eliashberg equations (9 atoms, 432 k-points, 16-point q-mesh, 3,456-point fine k- and q-mesh): 15 min on 60 vCPUs (Intel Xeon).", "Together these used 15 vCPU-hours."]}}